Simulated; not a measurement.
{"formula": "YFe3Co2", "space_group": "P6/mmm", "property": "magnetic moments under pressure", "method": {"name": "r²SCAN, from cells of slightly less and more volume with the shape and atoms relaxed, at 0 K", "program": "dft", "known_error": "In our tests of r²SCAN on three strongly magnetic metals, the net moment's fall with pressure was within 12% of the measured one in two of them, but three times too small in YFe₂, and in 29 crystals whose d ln m/d ln V was 1 or more, another meta-GGA found no magnetic order in half, and typically differed by a factor of two in the rest."}, "notes": ["The remaining notes are on the crystal's structure and ground state.", "r²SCAN puts the magnetic metals Cr, Fe and Co too low in energy beside many of their compounds, so one that has been made can seem unstable, most of all where that element is among its competing phases.", "r²SCAN can give a metal moments that are too large, or that the real one lacks, and can choose the wrong order."], "values": {"log_moment_slope_with_log_volume": 0.53, "hydrostatic_bulk_modulus_GPa": 137}, "structure": {"cell": {"a": 5.058, "c": 3.93}, "sites": [["Y", "1a", 0, 0, 0], ["Fe", "3g", 0.5, 0, 0.5], ["Co", "2c", "1/3", "2/3", 0]], "relaxed_in": "r²SCAN", "starting_structure": "a calculated one from the Alexandria database"}, "ground_state": {"method": "r²SCAN", "program": "dft", "energy_above_hull_meV_per_atom": 70, "magnetic_order": "ferromagnetic"}, "notes_on_the_results": {"notes": ["With 2% less and more volume (steps of 0.02 in ln V), and the shape and atoms relaxed, in the same magnetic order, the pressure changes by +2.85 and −2.65 GPa, which is a bulk modulus of 137 GPa. Each 1% of volume changes a by 0.40% and c by 0.21%.", "The integral of the spin density's size, which is 2.31 μB per atom, changes by −1.07% when squeezed and by +1.04% when stretched, so d ln m/d ln V is 0.53. The net moment changes by −0.078 and +0.059 μB per formula unit."]}, "run_times": {"this_property": ["r²SCAN relaxation in a fixed cell, 5 runs (6 atoms, 1,300 k-points, spin-polarised, 1 step): 12 to 23 s each on 16 vCPUs (Intel Xeon), summing to 78 s."]}}